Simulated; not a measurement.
{"formula": "TlIn5Se7", "space_group": "P2_1/m", "property": "band gap under pressure", "method": {"name": "r²SCAN+rVV10, from cells of slightly less and more volume with the shape and atoms relaxed, at 0 K", "program": "dft", "known_error": "In our tests of r²SCAN on nine mostly stiff crystals without moments, the gap's dE/d ln V was on average 1.0 eV from the measured one and its dE/dP 7 meV per GPa, though a soft crystal's error per GPa can be many times that."}, "notes": ["The slopes leave out spin–orbit coupling, which can change them."], "caution": "The crystal's structure or ground state is in some doubt; see the notes after the results.", "structure": {"cell": {"a": 9.469, "b": 4.068, "c": 17.877, "beta": 100.91}, "sites": [["Tl", "2e", 0.0241, 0.25, 0.228], ["In", "2e", 0.1708, 0.25, 0.034], ["In", "2e", 0.4342, 0.25, 0.3771], ["In", "2e", 0.4822, 0.25, 0.8973], ["In", "2e", 0.68, 0.25, 0.3131], ["In", "2e", 0.8525, 0.25, 0.5468], ["Se", "2e", 0.2612, 0.25, 0.7727], ["Se", "2e", 0.3366, 0.25, 0.5067], ["Se", "2e", 0.3792, 0.25, 0.1568], ["Se", "2e", 0.6705, 0.25, 0.0336], ["Se", "2e", 0.7421, 0.25, 0.6776], ["Se", "2e", 0.9436, 0.25, 0.4083], ["Se", "2e", 0.9704, 0.25, 0.9085]], "relaxed_in": "r²SCAN+rVV10", "starting_structure": "a measured one from the Crystallography Open Database"}, "values": {"gap_slope_with_pressure_meV_per_GPa": -89.9, "gap_slope_with_log_volume_eV": 3.77, "least_direct_gap_slope_with_log_volume_eV": 3.77, "hydrostatic_bulk_modulus_GPa": 42.0}, "ground_state": {"method": "r²SCAN+rVV10", "program": "dft", "energy_above_hull_meV_per_atom": 0, "band_gap_eV": 0.47, "band_gap_with_spin_orbit_eV": 0.45, "magnetic_order": "none"}, "notes_on_the_results": {"notes": ["With 2% less and more volume (steps of 0.02 in ln V), and the shape and atoms relaxed, the pressure changes by +0.89 and −0.79 GPa, which is a bulk modulus of 42.0 GPa. Each 1% of volume changes a by 0.30%, b by 0.24% and c by 0.46%, and the angles too.", "The r²SCAN+rVV10 gap changes by −72 meV when squeezed and by +79 meV when stretched, so dE/d ln V is 3.77 eV and dE/dP is −89.9 meV per GPa.", "The gap stays direct, so the least direct gap has nearly the same slope.", "The remaining notes are on the crystal's structure and ground state.", "The ground state's band edges weren't searched for again with spin–orbit coupling, so its gap with that may be too wide.", "In r²SCAN+rVV10, a gap as narrow as this crystal's is often half the real one, or less."]}, "run_times": {"this_property": ["r²SCAN+rVV10 relaxation in a fixed cell, 9 runs (26 atoms, 60 k-points): from 42 s (4 steps) to 3.3 min (8 steps) on 16 vCPUs, summing to 15 min.", "r²SCAN+rVV10 single point with band energies, 3 runs (26 atoms, 36 k-points, bands at 43 k-points): 22 to 50 s each on 16 vCPUs, summing to 1.7 min.", "Together these used 4.4 vCPU-hours."]}}